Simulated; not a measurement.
{"formula": "Lu2MgS4", "space_group": "Fd-3m", "property": "spin–orbit splittings at the band edges", "method": {"name": "r²SCAN with spin–orbit coupling", "program": "dft", "known_error": "In our tests on 11 semiconductors with no atom heavier than tellurium, r²SCAN's split-off energies were typically 5% under the measured ones (in Carrier and Wei, arXiv:cond-mat/0403409), while its gaps are usually too narrow, and its spin splittings have had only one test against measurement (Sakano et al., arXiv:1205.3005)."}, "notes": ["The bands, and so the gap, were made self-consistent with spin–orbit coupling, with no atom moved.", "The crystal has an inversion, which with time reversal keeps every level twofold, so no band's spins are split.", "The remaining notes are on the crystal's structure and ground state.", "The gap in r²SCAN is typically 20 to 30% too narrow, by our tests."], "caution": "The crystal's structure or ground state is in some doubt; see the notes after the results.", "structure": {"origin_choice": 2, "cell": {"a": 10.95}, "sites": [["Lu", "16c", 0, 0, 0], ["Mg", "8b", 0.375, 0.375, 0.375], ["S", "32e", 0.2443, 0.2443, 0.2443]], "relaxed_in": "r²SCAN", "starting_structure": "a measured one from the Crystallography Open Database"}, "values": {"r²SCAN_gap_without_the_coupling_eV": 2.33, "r²SCAN_gap_with_the_coupling_eV": 2.29, "valence_top_at": "Γ", "conduction_bottom_at": "Γ", "valence_split_off_energy_eV": 0.1, "valence_spin_splitting_meV": 0, "valence_spin_splitting_coefficient_α_eV_Å": 0, "conduction_spin_splitting_meV": 0, "conduction_spin_splitting_coefficient_α_eV_Å": 0}, "ground_state": {"method": "r²SCAN", "program": "dft", "energy_above_hull_meV_per_atom": 0, "magnetic_order": "none"}, "notes_on_the_results": {"notes": ["Without the coupling, the valence edge at Γ is a threefold level. With it, the edge there is fourfold, counting spins, and a twofold level lies 104 meV lower, which is the split-off energy.", "Without the coupling, the conduction edge isn't a threefold level that lies clear of the other bands, so it gets no split-off energy.", "The remaining notes are on the crystal's structure and ground state.", "Learned potentials relaxed some other structures of this formula and put them higher, and DFT didn't calculate them, so one may still be lower."]}, "run_times": {"this_property": ["r²SCAN+SOC single point with band energies (14 atoms, 3×3×3 k-mesh, with a search for the band edges over many further k-points): 9 s on 16 vCPUs (AMD EPYC)."]}}